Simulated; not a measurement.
{"material": "PtSn₂ on InP(110)", "family": "metallic compounds on III–V and II–VI semiconductors", "design": {"semiconductor": "InP", "face": "(110)", "contact": "PtSn2"}, "name": "PtSn₂ on InP(110)", "semiconductor": "InP", "semiconductor_face": "(110)", "contact": "PtSn2", "contact_structure": "relaxed from COD 1539835", "contact_space_group": "Fm-3m", "spin": "none, so any magnetic order is left out", "terminating_element": null, "segregated_element": null, "method": "Periodic cells of alternating semiconductor and contact, each with two interfaces and its own orientation of the contact, which takes the strain. The learned potential PET-MAD chose each cell's endings and arrangement. Our DFT code then relaxed all but the semiconductor's middle in r²SCAN (PAW, 480 eV). A barrier joins r²SCAN's Fermi level to the bulk's HSE06 band edges through the electrostatic potential in that middle, with spin–orbit coupling in the valence edge. It and the interface energy are means of the cell's two interfaces. The interface energy is against the bulk semiconductor and the strained contact, whose strain energy is the learned potential's, at the chemical potentials given, which are in the middle of any range that is left free, and against the pure element for any added atoms. That with no reservoir has each cell at the potentials that favour it least, of those that the two crystals allow. A relaxation has settled once its forces are under 0.12 eV/Å and the next step promises under 0.03 eV, or once they are under 0.35 eV/Å and two steps have gained under 0.03 eV.", "check_against_measurements": {"summary": "This method failed its comparison with measurements on such contacts. Against 47 published barriers of cleanly laid contacts on III–V crystals, nearly all pure metals and two on an antimony-covered face, it was 0.30 eV off (root mean square), and 0.19 eV too low on average. The difference between two contacts on one crystal was 0.22 eV off, which is worse than the 0.17 eV of predicting none, though the difference between two semiconductors under one metal did beat that. These compounds, the ordered alloys and interface energies are unchecked. So these values are this method's, and aren't known to be a real contact's.", "properties": {}}, "notes": ["every interface is clean and at 0 K; the search lets the outer 3 to 4 Å of each crystal mix, which for a reactive metal can take up most or all of the contact, as that may be only 11 Å thick", "the search is short and can miss the lowest arrangement, and the barriers have no image lowering or band bending", "the k-mesh is shifted to leave out the zone's centre, so states at a band's very edge aren't sampled; a negative barrier means that the Fermi level lies in the band, and its size is rough", "VASP supplied the band edges' small steps from the k-mesh to the true extrema, and the spin–orbit shift"], "electron_barrier_eV": 0.44, "hole_barrier_eV": 0.9, "hse06_band_gap_eV": 1.34, "interface_energy_J_per_m2": 0.77, "interface_energy_with_no_reservoir_J_per_m2": 0.98, "values_are": "means over the cells", "cells_without_a_result": 0, "barrier_standard_error_eV": 0.1, "barrier_standard_error_is": "from the 0.14 eV by which such a contact's cells usually scatter", "chemical_potentials_against_the_elements_eV": {"In": -0.38, "P": -0.38, "Pt": -0.78, "Sn": -0.39}, "cells": [{"contact_face": "(111)", "contact_strains_percent": [5.2, 3.1], "area_angstrom2": 98.6, "formula": "In52P50Pt21Sn36", "electron_barrier_eV": 0.43, "hole_barrier_eV": 0.91, "interface_energy_J_per_m2": 0.77, "rough_electron_barriers_at_the_semiconductors_upper_and_lower_faces_from_the_field_in_its_middle_eV": [0.58, 0.28], "k_mesh": [4, 2, 1], "largest_force_eV_per_angstrom": 0.079, "relaxation_settled": true, "thickest_mixed_layer_angstrom": 0.0, "contact_atoms": 57, "contact_atoms_over_3.6_angstrom_from_the_semiconductors": 33, "structure_from_the_learned_potential": {"lattice_angstrom": [[-8.349, 0.0, 0.0], [-4.174, -11.807, 0.0], [-2.394, 3.644, 40.228]], "species": ["Sn", "Sn", "Sn", "Sn", "Sn", "Pt", "Pt", "Pt", "Pt", "Pt", "Sn", "Sn", "Sn", "In", "P", "P", "In", "In", "P", "In", "In", "P", "In", "P", "P", "In", "P", "In", "P", "In", "P", "In", "P", "In", "In", "P", "In", "In", "In", "In", "P", "P", "P", "P", "In", "In", "In", "In", "P", "P", "P", "P", "In", "In", "In", "In", "P", "P", "P", "P", "In", "In", "In", "In", "P", "P", "P", "P", "In", "In", "In", "In", "P", "P", "P", "P", "In", "In", "In", "In", "P", "P", "P", "P", "In", "P", "P", "P", "In", "In", "In", "P", "P", "In", "In", "In", "P", "In", "P", "P", "P", "In", "P", "In", "P", "P", "In", "In", "P", "In", "In", "In", "In", "P", "P", "Sn", "Pt", "Sn", "Sn", "Pt", "Pt", "Pt", "Pt", "Pt", "Sn", "Sn", "Sn", "Sn", "Sn", "Sn", "Sn", "Sn", "Sn", "Sn", "Pt", "Pt", "Pt", "Pt", "Pt", "Sn", "Sn", "Sn", "Sn", "Sn", "Sn", "Sn", "Sn", "Sn", "Sn", "Pt", "Pt", "Pt", "Pt", "Pt", "Sn", "Sn", "Sn", "Sn", "Sn"], "cartesian_positions_angstrom": [[-8.235, -4.952, -14.538], [-8.333, -0.072, -14.452], [-8.484, -9.902, -14.463], [-4.557, -7.234, -14.354], [-4.393, -2.548, -14.274], [-2.763, -4.929, -13.733], [-7.288, -7.455, -13.704], [-2.695, -0.251, -13.658], [-11.258, -9.55, -13.638], [-7.065, -2.659, -13.422], [-9.908, -7.332, -13.194], [-1.445, -2.595, -13.048], [-5.85, -9.604, -12.565], [-4.363, -5.585, -11.585], [-6.41, -4.053, -11.57], [-10.471, -10.372, -11.538], [-7.526, -0.789, -11.498], [-4.116, 0.014, -11.483], [-1.929, -4.474, -11.336], [-8.041, -6.01, -11.301], [-6.192, -8.974, -9.637], [-4.202, -7.281, -9.591], [-10.488, -8.82, -9.482], [-4.22, -1.417, -9.357], [-8.287, -7.504, -9.294], [-2.165, -2.91, -9.29], [-8.381, -1.523, -9.242], [-6.277, -2.984, -9.247], [-6.231, -10.28, -7.378], [-4.163, -5.981, -7.356], [-10.44, -10.274, -7.347], [-8.347, -5.931, -7.291], [-2.099, -4.471, -7.284], [-8.334, -11.736, -7.271], [-4.165, -11.745, -7.256], [-6.235, -4.501, -7.25], [-6.262, -2.952, -5.218], [-2.087, -2.952, -5.218], [-6.262, -8.855, -5.218], [-10.436, -8.855, -5.218], [-8.349, -7.38, -5.218], [-4.174, -7.38, -5.218], [-4.174, -1.476, -5.218], [-8.349, -1.476, -5.218], [-4.174, 0.0, -3.131], [0.0, 0.0, -3.131], [-4.174, -5.904, -3.131], [-8.349, -5.904, -3.131], [-6.262, -4.428, -3.131], [-2.087, -4.428, -3.131], [-6.262, -10.331, -3.131], [-10.436, -10.331, -3.131], [-6.262, -8.855, -1.044], [-10.436, -8.855, -1.044], [-2.087, -2.952, -1.044], [-6.262, -2.952, -1.044], [-4.174, -1.476, -1.044], [-8.349, -1.476, -1.044], [-4.174, -7.38, -1.044], [-8.349, -7.38, -1.044], [-4.174, -5.904, 1.044], [-8.349, -5.904, 1.044], [0.0, 0.0, 1.044], [-4.174, 0.0, 1.044], [-6.262, -10.331, 1.044], [-10.436, -10.331, 1.044], [-2.087, -4.428, 1.044], [-6.262, -4.428, 1.044], [-2.087, -2.952, 3.131], [-6.262, -2.952, 3.131], [-10.436, -8.855, 3.131], [-6.262, -8.855, 3.131], [-4.174, -7.38, 3.131], [-8.349, -7.38, 3.131], [-8.349, -1.476, 3.131], [-4.174, -1.476, 3.131], [0.0, 0.0, 5.218], [-4.174, 0.0, 5.218], [-8.349, -5.904, 5.218], [-4.174, -5.904, 5.218], [-2.087, -4.428, 5.218], [-6.262, -4.428, 5.218], [-10.436, -10.331, 5.218], [-6.262, -10.331, 5.218], [-6.248, -2.919, 7.263], [-8.375, -7.407, 7.269], [-8.356, -1.489, 7.296], [-4.153, -1.466, 7.311], [-10.47, -8.868, 7.317], [-6.271, -8.86, 7.33], [-2.087, -2.973, 7.329], [-4.187, -7.364, 7.332], [-6.27, -4.432, 9.293], [-8.338, -5.905, 9.322], [-8.351, -11.779, 9.396], [-0.074, -0.044, 9.394], [-10.492, -10.394, 9.386], [-4.156, -5.88, 9.434], [-6.264, -10.308, 9.448], [-2.063, -4.397, 9.471], [-8.202, -7.543, 11.256], [-6.462, -2.944, 11.344], [-4.295, -1.574, 11.401], [-10.367, -8.849, 11.4], [-4.055, -7.334, 11.539], [-8.445, -1.329, 11.605], [-2.086, -2.944, 11.631], [-6.068, -8.963, 11.709], [-6.431, -4.715, 13.156], [-4.776, -11.125, 13.326], [-8.585, -6.308, 13.411], [-4.913, -0.445, 13.571], [-4.117, -5.849, 13.652], [-9.688, -9.763, 13.717], [-1.928, -4.425, 13.77], [-6.468, -8.448, 14.908], [-11.142, -10.843, 15.141], [-2.46, -1.312, 15.15], [-6.654, -3.641, 15.398], [-9.123, -8.394, 15.576], [-9.461, -3.548, 15.874], [-5.107, -1.462, 16.043], [-5.485, -10.76, 16.018], [-5.296, -6.214, 16.053], [-3.644, -8.469, 16.466], [-3.772, -3.919, 16.723], [-8.097, -6.06, 16.682], [-7.918, -1.073, 16.719], [-8.14, -10.791, 16.742], [-5.223, -1.378, 18.722], [-5.295, -10.672, 18.681], [-9.414, -8.376, 18.468], [-5.288, -6.093, 18.711], [-9.399, -3.602, 18.584], [-3.852, -3.724, 19.479], [-8.019, -1.254, 19.467], [-8.086, -10.732, 19.492], [-3.78, -8.402, 19.349], [-8.073, -6.018, 19.456], [-10.804, -10.738, 20.316], [-6.694, -8.386, 20.3], [-2.449, -6.039, 20.255], [-6.678, -3.675, 20.335], [-2.449, -1.296, 20.26], [-3.906, -3.651, 22.204], [-8.091, -1.261, 22.22], [-8.034, -10.758, 22.231], [-3.885, -8.382, 22.142], [-8.078, -6.055, 22.212], [-2.504, -6.097, 23.008], [-6.754, -3.618, 23.081], [-2.476, -1.29, 22.986], [-10.871, -10.731, 23.094], [-6.616, -8.37, 23.03], [-5.297, -1.284, 23.857], [-5.237, -10.683, 23.98], [-9.412, -8.462, 23.866], [-5.298, -5.93, 23.869], [-9.522, -3.739, 23.813]]}, "structure_relaxed_in_r2scan": {"lattice_angstrom": [[-8.349, 0.0, 0.0], [-4.174, -11.807, 0.0], [-2.366, 3.663, 40.234]], "species": ["Sn", "Sn", "Sn", "Sn", "Sn", "Pt", "Pt", "Pt", "Pt", "Pt", "Sn", "Sn", "Sn", "In", "P", "P", "In", "In", "P", "In", "In", "P", "In", "P", "P", "In", "P", "In", "P", "In", "P", "In", "P", "In", "In", "P", "In", "In", "In", "In", "P", "P", "P", "P", "In", "In", "In", "In", "P", "P", "P", "P", "In", "In", "In", "In", "P", "P", "P", "P", "In", "In", "In", "In", "P", "P", "P", "P", "In", "In", "In", "In", "P", "P", "P", "P", "In", "In", "In", "In", "P", "P", "P", "P", "In", "P", "P", "P", "In", "In", "In", "P", "P", "In", "In", "In", "P", "In", "P", "P", "P", "In", "P", "In", "P", "P", "In", "In", "P", "In", "In", "In", "In", "P", "P", "Sn", "Pt", "Sn", "Sn", "Pt", "Pt", "Pt", "Pt", "Pt", "Sn", "Sn", "Sn", "Sn", "Sn", "Sn", "Sn", "Sn", "Sn", "Sn", "Pt", "Pt", "Pt", "Pt", "Pt", "Sn", "Sn", "Sn", "Sn", "Sn", "Sn", "Sn", "Sn", "Sn", "Sn", "Pt", "Pt", "Pt", "Pt", "Pt", "Sn", "Sn", "Sn", "Sn", "Sn"], "cartesian_positions_angstrom": [[-8.294, -4.962, -14.557], [-8.357, -0.1, -14.476], [-8.516, -9.935, -14.453], [-4.566, -7.254, -14.377], [-4.432, -2.578, -14.296], [-2.794, -4.916, -13.762], [-7.311, -7.508, -13.718], [-2.716, -0.284, -13.7], [-11.311, -9.56, -13.62], [-7.123, -2.637, -13.445], [-9.942, -7.335, -13.167], [-1.486, -2.594, -13.001], [-5.821, -9.632, -12.592], [-4.375, -5.569, -11.591], [-6.426, -4.04, -11.584], [-10.429, -10.342, -11.529], [-7.439, -0.77, -11.52], [-4.054, 0.044, -11.461], [-1.933, -4.516, -11.328], [-8.03, -6.016, -11.325], [-6.186, -8.999, -9.658], [-4.214, -7.281, -9.596], [-10.477, -8.8, -9.476], [-4.212, -1.437, -9.358], [-8.265, -7.493, -9.302], [-2.15, -2.925, -9.299], [-8.384, -1.493, -9.277], [-6.291, -2.978, -9.258], [-6.233, -10.276, -7.377], [-4.159, -5.977, -7.363], [-10.435, -10.271, -7.344], [-8.336, -5.932, -7.297], [-2.089, -4.472, -7.28], [-8.33, -11.744, -7.28], [-4.163, -11.743, -7.262], [-6.233, -4.489, -7.255], [-6.262, -2.952, -5.218], [-2.087, -2.952, -5.218], [-6.262, -8.855, -5.218], [-10.436, -8.855, -5.218], [-8.349, -7.38, -5.218], [-4.174, -7.38, -5.218], [-4.174, -1.476, -5.218], [-8.349, -1.476, -5.218], [-4.174, 0.0, -3.131], [0.0, 0.0, -3.131], [-4.174, -5.904, -3.131], [-8.349, -5.904, -3.131], [-6.262, -4.428, -3.131], [-2.087, -4.428, -3.131], [-6.262, -10.331, -3.131], [-10.436, -10.331, -3.131], [-6.262, -8.855, -1.044], [-10.436, -8.855, -1.044], [-2.087, -2.952, -1.044], [-6.262, -2.952, -1.044], [-4.174, -1.476, -1.044], [-8.349, -1.476, -1.044], [-4.174, -7.38, -1.044], [-8.349, -7.38, -1.044], [-4.174, -5.904, 1.044], [-8.349, -5.904, 1.044], [0.0, 0.0, 1.044], [-4.174, 0.0, 1.044], [-6.262, -10.331, 1.044], [-10.436, -10.331, 1.044], [-2.087, -4.428, 1.044], [-6.262, -4.428, 1.044], [-2.087, -2.952, 3.131], [-6.262, -2.952, 3.131], [-10.436, -8.855, 3.131], [-6.262, -8.855, 3.131], [-4.174, -7.38, 3.131], [-8.349, -7.38, 3.131], [-8.349, -1.476, 3.131], [-4.174, -1.476, 3.131], [0.0, 0.0, 5.218], [-4.174, 0.0, 5.218], [-8.349, -5.904, 5.218], [-4.174, -5.904, 5.218], [-2.087, -4.428, 5.218], [-6.262, -4.428, 5.218], [-10.436, -10.331, 5.218], [-6.262, -10.331, 5.218], [-6.247, -2.916, 7.266], [-8.376, -7.4, 7.275], [-8.356, -1.487, 7.292], [-4.155, -1.462, 7.313], [-10.467, -8.87, 7.324], [-6.274, -8.86, 7.333], [-2.086, -2.968, 7.33], [-4.188, -7.368, 7.328], [-6.273, -4.427, 9.296], [-8.344, -5.895, 9.332], [-8.366, -11.785, 9.41], [-0.081, -0.048, 9.396], [-10.5, -10.391, 9.395], [-4.158, -5.879, 9.43], [-6.275, -10.314, 9.439], [-2.074, -4.391, 9.467], [-8.204, -7.525, 11.271], [-6.458, -2.948, 11.35], [-4.304, -1.557, 11.448], [-10.366, -8.83, 11.398], [-4.064, -7.327, 11.535], [-8.456, -1.336, 11.61], [-2.098, -2.946, 11.628], [-6.07, -8.965, 11.684], [-6.455, -4.731, 13.177], [-4.782, -11.117, 13.316], [-8.61, -6.321, 13.453], [-4.968, -0.409, 13.601], [-4.124, -5.835, 13.644], [-9.66, -9.723, 13.716], [-1.94, -4.413, 13.77], [-6.455, -8.457, 14.92], [-11.172, -10.803, 15.119], [-2.426, -1.317, 15.13], [-6.63, -3.623, 15.4], [-9.116, -8.371, 15.602], [-9.448, -3.552, 15.903], [-5.025, -1.494, 16.049], [-5.51, -10.784, 16.03], [-5.267, -6.218, 16.081], [-3.644, -8.477, 16.463], [-3.744, -3.922, 16.736], [-8.082, -6.025, 16.682], [-7.888, -1.073, 16.7], [-8.147, -10.775, 16.753], [-5.197, -1.387, 18.707], [-5.309, -10.696, 18.665], [-9.404, -8.369, 18.434], [-5.297, -6.115, 18.72], [-9.369, -3.594, 18.592], [-3.86, -3.748, 19.495], [-7.975, -1.24, 19.448], [-8.106, -10.73, 19.508], [-3.778, -8.408, 19.334], [-8.07, -6.025, 19.462], [-10.802, -10.723, 20.299], [-6.69, -8.403, 20.287], [-2.447, -6.046, 20.266], [-6.674, -3.653, 20.336], [-2.445, -1.305, 20.254], [-3.899, -3.655, 22.218], [-8.086, -1.236, 22.201], [-8.052, -10.753, 22.233], [-3.886, -8.39, 22.138], [-8.056, -6.052, 22.205], [-2.475, -6.124, 23.023], [-6.776, -3.605, 23.086], [-2.469, -1.273, 22.963], [-10.886, -10.711, 23.09], [-6.632, -8.357, 23.011], [-5.3, -1.253, 23.844], [-5.258, -10.674, 23.975], [-9.408, -8.453, 23.857], [-5.303, -5.914, 23.897], [-9.534, -3.75, 23.823]]}}, {"contact_face": "(110)", "contact_strains_percent": [5.2, 5.2], "area_angstrom2": 98.6, "formula": "In49P48Pt21Sn38", "electron_barrier_eV": 0.44, "hole_barrier_eV": 0.89, "interface_energy_J_per_m2": 0.77, "rough_electron_barriers_at_the_semiconductors_upper_and_lower_faces_from_the_field_in_its_middle_eV": [0.38, 0.51], "k_mesh": [4, 2, 1], "largest_force_eV_per_angstrom": 0.047, "relaxation_settled": true, "thickest_mixed_layer_angstrom": 0.1, "contact_atoms": 59, "contact_atoms_over_3.6_angstrom_from_the_semiconductors": 42, "structure_from_the_learned_potential": {"lattice_angstrom": [[8.349, 0.0, 0.0], [0.0, 11.807, 0.0], [3.48, -4.818, 39.915]], "species": ["Pt", "Sn", "Sn", "Sn", "Sn", "Pt", "Pt", "Sn", "Sn", "Sn", "Pt", "Sn", "Sn", "Pt", "Sn", "Pt", "In", "P", "P", "In", "P", "In", "P", "In", "In", "P", "P", "In", "In", "P", "In", "P", "P", "P", "In", "P", "In", "In", "P", "In", "In", "In", "In", "In", "P", "P", "P", "P", "In", "In", "In", "In", "P", "P", "P", "P", "In", "In", "In", "In", "P", "P", "P", "P", "In", "In", "In", "In", "P", "P", "P", "P", "In", "In", "In", "In", "P", "P", "P", "P", "In", "In", "In", "In", "P", "P", "P", "P", "In", "P", "In", "In", "P", "P", "In", "P", "In", "P", "In", "P", "P", "In", "P", "In", "In", "In", "P", "P", "In", "P", "P", "In", "Pt", "In", "Sn", "Sn", "Pt", "Sn", "Pt", "Sn", "Sn", "Pt", "Sn", "Pt", "Sn", "Pt", "Sn", "Sn", "Sn", "Pt", "Pt", "Pt", "Sn", "Sn", "Sn", "Sn", "Sn", "Sn", "Pt", "Pt", "Pt", "Sn", "Sn", "Sn", "Sn", "Sn", "Sn", "Pt", "Pt", "Pt", "Sn", "Sn", "Sn", "Sn", "Sn", "Sn"], "cartesian_positions_angstrom": [[1.818, 5.281, -15.764], [7.566, 6.419, -15.668], [7.365, 0.427, -15.557], [2.054, 2.395, -15.56], [1.953, 8.087, -15.419], [4.728, 1.624, -15.629], [7.55, 9.268, -15.465], [4.465, 4.557, -15.503], [4.294, 10.74, -15.277], [5.7, 8.207, -13.699], [0.451, 1.611, -13.566], [0.462, 4.341, -13.591], [0.644, 10.343, -13.466], [6.117, 5.395, -13.615], [6.171, 2.643, -13.535], [3.167, 9.32, -13.329], [3.797, 11.45, -11.704], [2.51, 7.645, -11.687], [1.959, 1.506, -11.674], [4.419, 5.87, -11.539], [6.511, 7.492, -11.372], [0.346, 6.167, -11.442], [5.92, 1.264, -11.388], [8.186, 0.078, -11.198], [2.041, 2.937, -9.535], [8.341, 4.465, -9.475], [4.131, 4.431, -9.445], [6.207, 2.962, -9.436], [2.201, 8.799, -9.4], [4.186, 10.378, -9.354], [6.262, 8.933, -9.275], [0.074, 10.278, -9.274], [2.111, 1.534, -7.353], [6.298, 1.503, -7.316], [8.335, 5.866, -7.328], [2.067, 7.347, -7.3], [4.15, 5.88, -7.321], [4.186, 0.046, -7.29], [6.247, 7.343, -7.28], [0.049, 0.038, -7.265], [2.087, 2.952, -5.218], [2.087, 8.855, -5.218], [6.262, 2.952, -5.218], [6.262, 8.855, -5.218], [0.0, 10.331, -5.218], [0.0, 4.428, -5.218], [4.174, 10.331, -5.218], [4.174, 4.428, -5.218], [4.174, 5.904, -3.131], [4.174, 0.0, -3.131], [0.0, 5.904, -3.131], [0.0, 0.0, -3.131], [2.087, 1.476, -3.131], [2.087, 7.38, -3.131], [6.262, 1.476, -3.131], [6.262, 7.38, -3.131], [6.262, 8.855, -1.044], [6.262, 2.952, -1.044], [2.087, 8.855, -1.044], [2.087, 2.952, -1.044], [4.174, 4.428, -1.044], [4.174, 10.331, -1.044], [0.0, 4.428, -1.044], [0.0, 10.331, -1.044], [0.0, 0.0, 1.044], [0.0, 5.904, 1.044], [4.174, 0.0, 1.044], [4.174, 5.904, 1.044], [6.262, 7.38, 1.044], [6.262, 1.476, 1.044], [2.087, 7.38, 1.044], [2.087, 1.476, 1.044], [2.087, 2.952, 3.131], [2.087, 8.855, 3.131], [6.262, 2.952, 3.131], [6.262, 8.855, 3.131], [0.0, 10.331, 3.131], [0.0, 4.428, 3.131], [4.174, 10.331, 3.131], [4.174, 4.428, 3.131], [4.174, 5.904, 5.218], [4.174, 0.0, 5.218], [0.0, 5.904, 5.218], [0.0, 0.0, 5.218], [2.087, 1.476, 5.218], [2.087, 7.38, 5.218], [6.262, 1.476, 5.218], [6.262, 7.38, 5.218], [6.304, 2.998, 7.256], [4.152, 10.304, 7.286], [2.061, 8.838, 7.301], [2.08, 2.995, 7.294], [4.198, 4.44, 7.312], [8.313, 10.287, 7.302], [6.226, 8.804, 7.334], [0.014, 4.492, 7.363], [4.163, 0.095, 9.275], [6.304, 1.46, 9.283], [0.08, 11.808, 9.341], [2.035, 7.332, 9.385], [2.08, 1.539, 9.38], [4.109, 5.856, 9.449], [6.222, 7.39, 9.477], [8.267, 5.858, 9.571], [6.06, 3.038, 11.239], [2.475, 8.843, 11.331], [4.441, 10.474, 11.354], [3.771, 4.183, 11.426], [6.584, 9.068, 11.458], [0.382, 10.601, 11.641], [8.182, 4.459, 11.73], [1.637, 2.546, 11.765], [1.039, 0.439, 13.458], [3.822, 11.547, 13.593], [3.973, 5.541, 13.607], [6.879, 1.608, 13.579], [6.681, 4.592, 13.643], [6.534, 7.34, 13.682], [3.779, 8.266, 13.805], [1.394, 9.541, 14.003], [2.263, 1.805, 15.446], [5.345, 0.646, 15.656], [8.274, 5.344, 15.645], [8.082, 8.366, 15.741], [5.315, 9.48, 15.72], [2.65, 4.519, 15.812], [5.29, 3.49, 15.7], [7.961, 11.387, 15.754], [2.435, 7.276, 15.942], [1.133, 0.689, 17.815], [3.946, 8.471, 17.909], [6.799, 4.513, 17.896], [1.171, 3.535, 17.953], [3.81, 11.54, 17.771], [6.717, 7.388, 17.874], [6.763, 1.664, 17.86], [1.24, 9.52, 17.872], [4.094, 5.524, 17.974], [5.284, 0.619, 19.981], [8.159, 8.503, 20.015], [2.597, 4.556, 20.15], [5.325, 3.528, 20.106], [8.065, 11.419, 19.992], [2.522, 7.435, 20.072], [2.586, 1.677, 20.078], [5.416, 9.528, 19.966], [8.207, 5.56, 20.089], [1.115, 0.648, 22.189], [4.009, 8.435, 22.186], [6.751, 4.582, 22.338], [1.071, 3.648, 22.354], [3.871, 11.276, 22.097], [6.703, 7.493, 22.141], [6.802, 1.638, 22.125], [1.238, 9.576, 22.168], [4.086, 5.512, 22.323]]}, "structure_relaxed_in_r2scan": {"lattice_angstrom": [[8.349, 0.0, 0.0], [0.0, 11.807, 0.0], [3.481, -4.811, 39.915]], "species": ["Pt", "Sn", "Sn", "Sn", "Sn", "Pt", "Pt", "Sn", "Sn", "Sn", "Pt", "Sn", "Sn", "Pt", "Sn", "Pt", "In", "P", "P", "In", "P", "In", "P", "In", "In", "P", "P", "In", "In", "P", "In", "P", "P", "P", "In", "P", "In", "In", "P", "In", "In", "In", "In", "In", "P", "P", "P", "P", "In", "In", "In", "In", "P", "P", "P", "P", "In", "In", "In", "In", "P", "P", "P", "P", "In", "In", "In", "In", "P", "P", "P", "P", "In", "In", "In", "In", "P", "P", "P", "P", "In", "In", "In", "In", "P", "P", "P", "P", "In", "P", "In", "In", "P", "P", "In", "P", "In", "P", "In", "P", "P", "In", "P", "In", "In", "In", "P", "P", "In", "P", "P", "In", "Pt", "In", "Sn", "Sn", "Pt", "Sn", "Pt", "Sn", "Sn", "Pt", "Sn", "Pt", "Sn", "Pt", "Sn", "Sn", "Sn", "Pt", "Pt", "Pt", "Sn", "Sn", "Sn", "Sn", "Sn", "Sn", "Pt", "Pt", "Pt", "Sn", "Sn", "Sn", "Sn", "Sn", "Sn", "Pt", "Pt", "Pt", "Sn", "Sn", "Sn", "Sn", "Sn", "Sn"], "cartesian_positions_angstrom": [[1.814, 5.267, -15.765], [7.527, 6.454, -15.662], [7.354, 0.44, -15.586], [2.022, 2.388, -15.577], [1.933, 8.107, -15.43], [4.699, 1.631, -15.632], [7.515, 9.307, -15.46], [4.464, 4.498, -15.56], [4.371, 10.709, -15.286], [5.692, 8.204, -13.665], [0.475, 1.573, -13.583], [0.407, 4.351, -13.602], [0.68, 10.395, -13.518], [6.066, 5.351, -13.675], [6.163, 2.61, -13.522], [3.165, 9.322, -13.352], [3.77, 11.431, -11.7], [2.524, 7.646, -11.683], [1.946, 1.509, -11.66], [4.413, 5.85, -11.565], [6.499, 7.456, -11.357], [0.369, 6.186, -11.436], [5.904, 1.253, -11.375], [8.181, 0.079, -11.188], [2.045, 2.947, -9.529], [8.344, 4.475, -9.483], [4.136, 4.437, -9.447], [6.21, 2.969, -9.443], [2.21, 8.795, -9.394], [4.182, 10.382, -9.349], [6.252, 8.926, -9.283], [0.071, 10.266, -9.279], [2.11, 1.534, -7.354], [6.3, 1.506, -7.324], [8.334, 5.864, -7.329], [2.07, 7.347, -7.3], [4.159, 5.885, -7.323], [4.19, 0.051, -7.29], [6.25, 7.351, -7.28], [0.049, 0.037, -7.27], [2.087, 2.952, -5.218], [2.087, 8.855, -5.218], [6.262, 2.952, -5.218], [6.262, 8.855, -5.218], [0.0, 10.331, -5.218], [0.0, 4.428, -5.218], [4.174, 10.331, -5.218], [4.174, 4.428, -5.218], [4.174, 5.904, -3.131], [4.174, 0.0, -3.131], [0.0, 5.904, -3.131], [0.0, 0.0, -3.131], [2.087, 1.476, -3.131], [2.087, 7.38, -3.131], [6.262, 1.476, -3.131], [6.262, 7.38, -3.131], [6.262, 8.855, -1.044], [6.262, 2.952, -1.044], [2.087, 8.855, -1.044], [2.087, 2.952, -1.044], [4.174, 4.428, -1.044], [4.174, 10.331, -1.044], [0.0, 4.428, -1.044], [0.0, 10.331, -1.044], [0.0, 0.0, 1.044], [0.0, 5.904, 1.044], [4.174, 0.0, 1.044], [4.174, 5.904, 1.044], [6.262, 7.38, 1.044], [6.262, 1.476, 1.044], [2.087, 7.38, 1.044], [2.087, 1.476, 1.044], [2.087, 2.952, 3.131], [2.087, 8.855, 3.131], [6.262, 2.952, 3.131], [6.262, 8.855, 3.131], [0.0, 10.331, 3.131], [0.0, 4.428, 3.131], [4.174, 10.331, 3.131], [4.174, 4.428, 3.131], [4.174, 5.904, 5.218], [4.174, 0.0, 5.218], [0.0, 5.904, 5.218], [0.0, 0.0, 5.218], [2.087, 1.476, 5.218], [2.087, 7.38, 5.218], [6.262, 1.476, 5.218], [6.262, 7.38, 5.218], [6.306, 2.998, 7.259], [4.156, 10.311, 7.285], [2.068, 8.843, 7.304], [2.087, 2.994, 7.298], [4.2, 4.444, 7.319], [8.316, 10.293, 7.305], [6.229, 8.804, 7.334], [0.018, 4.489, 7.357], [4.159, 0.091, 9.278], [6.302, 1.461, 9.29], [0.086, 11.822, 9.332], [2.04, 7.33, 9.382], [2.084, 1.55, 9.394], [4.122, 5.862, 9.461], [6.234, 7.396, 9.474], [8.274, 5.854, 9.562], [6.075, 3.036, 11.254], [2.467, 8.842, 11.334], [4.453, 10.455, 11.346], [3.782, 4.191, 11.435], [6.618, 9.067, 11.443], [0.41, 10.593, 11.62], [8.184, 4.476, 11.726], [1.631, 2.546, 11.787], [1.056, 0.448, 13.494], [3.806, 11.562, 13.552], [3.982, 5.526, 13.618], [6.91, 1.638, 13.628], [6.702, 4.581, 13.66], [6.5, 7.349, 13.698], [3.74, 8.255, 13.814], [1.357, 9.542, 14.006], [2.317, 1.786, 15.469], [5.307, 0.638, 15.653], [8.249, 5.343, 15.679], [8.075, 8.317, 15.737], [5.272, 9.51, 15.713], [2.648, 4.511, 15.82], [5.298, 3.489, 15.713], [7.947, 11.405, 15.767], [2.448, 7.272, 15.956], [1.136, 0.662, 17.834], [3.948, 8.482, 17.932], [6.78, 4.524, 17.928], [1.166, 3.52, 17.95], [3.798, 11.55, 17.771], [6.697, 7.394, 17.868], [6.76, 1.665, 17.858], [1.234, 9.529, 17.853], [4.091, 5.511, 17.976], [5.279, 0.62, 19.98], [8.146, 8.503, 20.006], [2.597, 4.55, 20.16], [5.31, 3.518, 20.115], [8.041, 11.41, 20.008], [2.512, 7.424, 20.063], [2.589, 1.682, 20.058], [5.424, 9.543, 19.97], [8.214, 5.581, 20.085], [1.134, 0.644, 22.159], [3.996, 8.446, 22.153], [6.748, 4.598, 22.326], [1.069, 3.662, 22.354], [3.853, 11.295, 22.1], [6.701, 7.486, 22.143], [6.804, 1.648, 22.138], [1.227, 9.566, 22.162], [4.079, 5.507, 22.324]]}}], "notes_on_the_results": {"notes": ["the search could add or remove atoms at the chemical potentials given, as if from a reservoir, and the interface energy includes what that gained; had the two crystals been their only source, with pure elements left over, the same cells would give 0.98 J/m², or less if those elements reacted in turn"]}, "run_times": ["structure search with the learned potential PET-MAD, 2 runs (156 to 159 atoms): 728 to 744 s each on 16 vCPUs (Intel Xeon).", "r²SCAN relaxation in our DFT code, 2 runs (156 to 159 atoms): 249 to 250 s each on 16 vCPUs (AMD EPYC).", "r²SCAN single point in our DFT code (159 atoms): 1,517 s on 16 vCPUs (Intel Xeon).", "r²SCAN single point in our DFT code (156 atoms): 182 s on 16 vCPUs (AMD EPYC)."]}